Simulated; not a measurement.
{"formula": "In(NO3)3", "space_group": "Cc", "property": "point defect", "of": {"defect": "O vacancy", "site": ["O", "4a", 0.5246, 0.4723, 0.7075]}, "method": {"name": "r²SCAN supercell at one k-point, searched from several starting structures in PBEsol, corrected for its size, and set against HSE06's band edges", "program": "VASP 6.6.1, with our DFT code for the band edges and the permittivity, and pydefect 0.10.1 for the correction", "known_error": "Seven anion vacancies' levels were 0.6 eV from measured ones on average; formation energies were 0.5 eV off for Schottky and Frenkel pairs, nearly all in halides, and a like calculation of neutral oxygen vacancies was 0.8 eV off."}, "notes": ["The remaining notes are on the crystal's structure and ground state.", "The gap in r²SCAN is typically 20 to 30% too narrow, by our tests."], "caution": "Some of these results are doubtful; see the notes after them.", "values": {"host_band_gap_eV": 5.3, "stable_charges": [1, 0], "further_charges_may_be_stable": true, "transition_levels": [{"charges": "+1/0", "above_valence_band_eV": 1.01, "below_conduction_band_eV": 4.29}], "formation_energy_with_fermi_level_at_valence_band_top_eV": {"+1": -0.09, "0": 0.92}, "formation_energy_with_fermi_level_in_mid_gap_eV": 0.92, "growth_for_these_energies": {"chemical_potentials_from_elements_at_0_K_eV": {"O": 0.0}, "in_equilibrium_with": ["solid In₂O₃ from the Materials Project"]}, "unpaired_electrons": {"+1": 1, "0": 0}, "capture_of_a_carrier": {"charge_before": 1, "captures": "electron", "zero_phonon_line_eV": 4.29, "relaxation_energy_eV": 2.01, "mean_phonon_energy_meV": 99, "huang_rhys_factor": null, "classical_barrier_to_nonradiative_capture_eV": 0.65, "emission_peak_if_radiative_eV": 2.28, "emission_width_at_300_K_eV": 1.08}}, "structure": {"cell": {"a": 13.713, "b": 7.641, "c": 8.842, "beta": 122.23}, "sites": [["In", "4a", 0, 0.2292, 0], ["N", "4a", 0.0294, 0.4918, 0.7616], ["N", "4a", 0.2309, 0.162, 0.1845], ["N", "4a", 0.4321, 0.4388, 0.6996], ["O", "4a", 0.0424, 0.3321, 0.8116], ["O", "4a", 0.0559, 0.3864, 0.3635], ["O", "4a", 0.1615, 0.0593, 0.0649], ["O", "4a", 0.1908, 0.2958, 0.2156], ["O", "4a", 0.3361, 0.1312, 0.2678], ["O", "4a", 0.3648, 0.3312, 0.5858], ["O", "4a", 0.4074, 0.5103, 0.8023], ["O", "4a", 0.4879, 0.0118, 0.5952], ["O", "4a", 0.5246, 0.4723, 0.7075]], "relaxed_in": "r²SCAN", "starting_structure": "a calculated one from the Alexandria database"}, "ground_state": {"method": "r²SCAN", "program": "our DFT code", "energy_above_hull_meV_per_atom": 0, "magnetic_order": "none"}, "notes_on_the_results": {"notes": ["Charges from +2 to 0 were calculated, in a supercell of 104 atoms whose images lie 11.7 Å apart. There, at one mean-value k-point, away from Γ, VASP relaxed seven defect structures with PBEsol, and then, with r²SCAN, the best at each charge that the defect held. A relaxation stops, often at its first step in the second functional, once it is predicted to gain under 4 meV more in the first or 8 meV in the second, and that gain is counted. One that runs out of steps may have up to 50 meV left. The size correction (after Kumagai and Oba) uses a static permittivity of 4.3 to 5.6 by axis. Of the nine sites that O has, only three were calculated.", "Aligned by the mean electrostatic potential, HSE06's valence-band top lies 0.97 eV below r²SCAN's, and its conduction-band bottom 0.54 eV above r²SCAN's, whose gap is 3.79 eV with the supercell's settings. Unless it is said below, a deep level stays put while those edges move, so its depth changes by that edge's shift.", "At a charge of +1, with one unpaired electron and 92% of the atoms' spin on one N and two O, one O atom nearby moves 1.0 Å, to lie between two empty sites, and then has 1 N at 1.29 Å, while 3 other O atoms move 0.5 to 0.6 Å. At a charge of 0, its nearest N (at first 1.26 Å away) moves about 0.25 Å inwards.", "By these energies the crystal can't form from N₂ and O₂ at 1000 K and 1 bar (−1.03 eV for N and −1.10 eV for O), so the growth that needs the least of those gases is taken, whether or not it is the best.", "At a charge of +1 the defect can capture an electron from the conduction-band bottom, which frees 4.29 eV. The atoms then move, by 7.2 amu^½ Å in mass-weighted distance, and give 2.01 eV to phonons, so the emission peaks at 2.28 eV. Of that relaxation, 0.39 eV is the correction for the cell's size, mostly for the ions' polarisation beyond it. The motion and its forces are only those within the cell. By the forces that set off that motion, the phonons' mean energy is 99 meV, and so the Huang–Rhys factor is 20. That makes the band 1.05 eV wide at half its height in the cold, and 1.08 eV at 300 K. The two states' parabolas cross 0.65 eV up, which is the classical barrier to capture without light. Any error in HSE06's gap passes into these energies. Stiff modes rule the phonons' mean energy, and far softer ones the atoms' motion, so that Huang–Rhys factor can't be trusted. The electron is taken from its band's edge, though by this method it first traps itself in this crystal, by 1.62 eV, which would lower the zero-phonon line by as much. In our tests in GaN, this method's emission peaks were 0.15 to 0.9 eV too low.", "It didn't settle on every site, so a lower one may have been missed. No run was made at a negative charge, since the search stops where PBEsol shows no level of the defect's own for more electrons, so such a state isn't ruled out.", "With the Fermi level at the valence-band top, the formation energy is 1.87 eV at a charge of +2. By these runs that charge is never stable, and in a larger cell the defect may not keep it.", "With the Fermi level less than 0.09 eV above the valence-band top its energy is below zero, so it would form until it had pushed the Fermi level back.", "By this method, the last hole at a charge of +1 is bound hardly more deeply, if at all, than one that traps itself in the perfect crystal, which gains 1.37 eV with its self-interaction avoided. So it may belong or pass to the host, and that charge may not be stable. Only the nearest neighbours are listed, so longer bonds may be left out. HSE06 often makes so wide a gap too narrow, by a few tenths of an eV or, in the widest, by over 2 eV, so levels may lie further from one edge or both than is given, and one just inside the true gap may be missed. The edges' error also passes into the formation energies of charged states, and of those with a shallow or localised carrier.", "The remaining notes are on the crystal's structure and ground state.", "The crystal's relaxation moved far from the starting structure."]}, "run_times": {"this_property": ["Our DFT code, r²SCAN single point (26 atoms, 3×3×3 k-mesh): 17 s on 4 vCPUs (AMD EPYC).", "Our DFT code, HSE06 single point with band energies (26 atoms, 16 k-points, bands at 1 k-point): 93 s on 16 vCPUs (AMD EPYC).", "Our DFT code, r²SCAN single point with band energies (26 atoms, 60 k-points, bands at 4 k-points): 12 s on 16 vCPUs (AMD EPYC).", "Our DFT code, r²SCAN DFPT Γ-point phonons, permittivity and Born charges with their ground state (26 atoms, 3×3×3 k-mesh, further k-points of its own for the field's response): 82 s on 16 vCPUs (AMD EPYC).", "pydefect, finite-size charge corrections, 7 runs: 2 to 3 s each on 4 vCPUs, summing to 17 s.", "Its runs, timed or not, include those on the perfect crystal, and any on an element, but not those behind its hull of competing phases."]}}